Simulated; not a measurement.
{"formula": "Ba9Sc2Si6O24", "space_group": "R-3", "property": "band gap under pressure", "method": {"name": "r²SCAN, from cells of slightly less and more volume with the shape and atoms relaxed, at 0 K", "program": "dft", "known_error": "In our tests of r²SCAN on nine mostly stiff crystals without moments, the gap's dE/d ln V was on average 1.0 eV from the measured one and its dE/dP 7 meV per GPa, though a soft crystal's error per GPa can be many times that."}, "notes": ["The remaining notes are on the crystal's structure and ground state.", "The gap in r²SCAN is typically 20 to 30% too narrow, by our tests."], "values": {"gap_slope_with_pressure_meV_per_GPa": 28.4, "gap_slope_with_log_volume_eV": -2.54, "least_direct_gap_slope_with_log_volume_eV": -2.1, "hydrostatic_bulk_modulus_GPa": 89.5}, "structure": {"cell": {"a": 9.882, "c": 21.979}, "sites": [["Ba", "3a", 0, 0, 0], ["Ba", "6c", 0, 0, 0.3364], ["Ba", "18f", 0.0043, 0.3103, 0.5579], ["Sc", "6c", 0, 0, 0.1646], ["Si", "18f", 0.0054, 0.359, 0.4095], ["O", "18f", 0.0046, 0.1986, 0.4263], ["O", "18f", 0.0094, 0.1774, 0.7812], ["O", "18f", 0.01, 0.8334, 0.8944], ["O", "18f", 0.0244, 0.41, 0.3394]], "relaxed_in": "r²SCAN", "starting_structure": "a calculated one from the Materials Project"}, "ground_state": {"method": "r²SCAN", "program": "dft", "energy_above_hull_meV_per_atom": 0, "band_gap_eV": 4.99, "magnetic_order": "none"}, "notes_on_the_results": {"notes": ["With 2% less and more volume (steps of 0.02 in ln V), and the shape and atoms relaxed, the pressure changes by +1.88 and −1.70 GPa, which is a bulk modulus of 89.5 GPa. Each 1% of volume changes a by 0.32% and c by 0.35%.", "The r²SCAN gap changes by +50 meV when squeezed and by −51 meV when stretched, so dE/d ln V is −2.54 eV and dE/dP is 28.4 meV per GPa.", "The least direct gap changes by +42 meV when squeezed and by −42 meV when stretched, so its dE/d ln V is −2.10 eV and its dE/dP is 23.4 meV per GPa."]}, "run_times": {"this_property": ["r²SCAN relaxation in a fixed cell, 5 runs (41 atoms, 4×4×4 k-mesh): from 19 s (4 steps) to 39 s (5 steps) on 16 vCPUs (AMD EPYC), summing to 2.3 min.", "r²SCAN single point with band energies, 3 runs (41 atoms): from 15 s to 18 s (both of those: 3×3×3 k-mesh, bands at 31 k-points) on 16 vCPUs (AMD EPYC), summing to 50 s.", "Together these used 50 vCPU-minutes."]}}